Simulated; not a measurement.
{"formula": "Er2Cu2O5", "space_group": "Pna2_1", "property": "electric field gradients and quadrupole couplings", "method": {"name": "r²SCAN+U (U = 3 eV on Cu)", "program": "our DFT code", "known_error": "In our tests on 74 crystals, none a known magnet or with a U, 83 quadrupole couplings lay typically 10% from the measured ones, but small ones can be far off, and in four salts with nearly degenerate d orbitals Fe's Mössbauer splittings were mostly 1.6 to 3 times too large."}, "notes": ["The gradients are for atoms at rest. Vzz is the tensor's principal value of largest size. A coupling is the size of eQVzz/h, for the isotope's tabulated quadrupole moment Q (Stone, IAEA, INDC(NDS)-0833, 2021). A site's number counts its element's sites in the structure's order.", "The gradients are those of the magnetic state, whose order, uneven filling of the orbitals or slight distortion can give a site a gradient or an asymmetry that the structure's symmetry forbids. Where it makes a site's atoms differ, the largest is given. An NQR line leaves out the hyperfine field of that order, which would split it.", "Any hyperfine field from the 4f moments of Er is left out.", "The remaining notes are on the crystal's structure and ground state.", "Er is calculated as trivalent, with its 4f electrons held in the core, so their moment and levels are left out. Its PAW file is pslibrary's, regenerated with an added f projector that was set by agreement with VASP.", "In our tests on ten oxides and oxychlorides of divalent Cu, the gap in r²SCAN with a U missed measured ones by 0.4 eV on average, and was from 1.0 too narrow to 0.4 too wide.", "r²SCAN+U can choose the wrong magnetic order, or give one to a crystal that really has none."], "caution": "The crystal's structure or ground state is in some doubt; see the notes after the results.", "values": {"sites": {"Er1": {"Vzz_1e21_V_per_m2": null}, "Er2": {"Vzz_1e21_V_per_m2": null}, "Cu1": {"Vzz_1e21_V_per_m2": -9.53, "asymmetry": 0.23, "Vzz_axis": "at 76° to its shortest bond (to O)", "isotope": "63Cu", "quadrupole_coupling_size_MHz": 50.7, "highest_NQR_line_MHz": 25.6}, "Cu2": {"Vzz_1e21_V_per_m2": -9.32, "asymmetry": 0.24, "Vzz_axis": "at 76° to its shortest bond (to O)", "isotope": "63Cu", "quadrupole_coupling_size_MHz": 49.6, "highest_NQR_line_MHz": 25.0}, "O1": {"Vzz_1e21_V_per_m2": -4.21, "asymmetry": 0.3, "isotope": "17O", "quadrupole_coupling_size_MHz": 2.61, "highest_NQR_line_MHz": 0.768}, "O2": {"Vzz_1e21_V_per_m2": 5.0, "asymmetry": 0.41, "isotope": "17O", "quadrupole_coupling_size_MHz": 3.1, "highest_NQR_line_MHz": 0.901}, "O3": {"Vzz_1e21_V_per_m2": -6.67, "asymmetry": 0.46, "isotope": "17O", "quadrupole_coupling_size_MHz": 4.13, "highest_NQR_line_MHz": 1.19}, "O4": {"Vzz_1e21_V_per_m2": 5.01, "asymmetry": 0.44, "isotope": "17O", "quadrupole_coupling_size_MHz": 3.1, "highest_NQR_line_MHz": 0.898}, "O5": {"Vzz_1e21_V_per_m2": -4.12, "asymmetry": 0.3, "isotope": "17O", "quadrupole_coupling_size_MHz": 2.55, "highest_NQR_line_MHz": 0.751}}}, "structure": {"cell": {"a": 10.737, "b": 3.444, "c": 12.382}, "sites": [["Er", "4a", 0.0428, 0.2199, 0], ["Er", "4a", 0.2075, 0.2198, 0.3295], ["Cu", "4a", 0.011, 0.3411, 0.7168], ["Cu", "4a", 0.2385, 0.1546, 0.6133], ["O", "4a", 0.0718, 0.2788, 0.5663], ["O", "4a", 0.0759, 0.7257, 0.3562], ["O", "4a", 0.1248, 0.3254, 0.1648], ["O", "4a", 0.1744, 0.7216, 0.974], ["O", "4a", 0.1777, 0.2161, 0.7641]], "relaxed_in": "r²SCAN+U (U = 3 eV on Cu)", "starting_structure": "a measured one from the Crystallography Open Database"}, "ground_state": {"method": "r²SCAN+U", "program": "our DFT code", "energy_above_hull_meV_per_atom": 19, "magnetic_order_without_4f_moments": "antiferromagnetic"}, "notes_on_the_results": {"notes": ["In 10²¹ V/m², Vzz comes out as +17.2 (asymmetry 0.10) at Er1 and +18.0 (asymmetry 0.28) at Er2. That isn't given as a value, since the 4f electrons are frozen as a round shell, which leaves out their own gradient.", "By Löwdin's projections, Cu1's d orbitals hold 9.31 electrons, and dxy + dx²−y² − (dxz + dyz)/2 − dz² is −0.59, with z along the axis of Vzz; Cu2's d orbitals hold 9.31 electrons, and dxy + dx²−y² − (dxz + dyz)/2 − dz² is −0.59, with z along the axis of Vzz. These counts move charge from anions to cations, so they compare only between sites with like neighbours, and to about 0.03 electron. A positive imbalance makes Vzz more positive, but uneven p orbitals, which aren't counted, often outweigh it.", "The remaining notes are on the crystal's structure and ground state.", "The electrons with a U may settle in several states, and this is the lowest that a search found in this cell."]}, "run_times": {"this_property": ["Our DFT code, r²SCAN+U single point with electric field gradients (36 atoms, 108 k-points, spin-polarised): 2.0 min on 16 vCPUs (AMD EPYC).", "Our DFT code, r²SCAN+U single point (36 atoms, 108 k-points, spin-polarised): 2.2 min on 16 vCPUs (AMD EPYC).", "Together these used 67 vCPU-minutes."]}}